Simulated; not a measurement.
{"material": "amorphous Si₇₂Mg₂₈ oxynitride with 40% N", "nominal_atomic_percent": {"Mg": 11.51, "N": 23.56, "O": 35.34, "Si": 29.59}, "how_its_cells_were_made": "The learned potential PET-MAD-S 1.6 cooled 6 melts of about 102 atoms (starting temperature 3700 to 4200 K) at 82 to 92 K/ps, with its pressure corrected to DFT's, to 45% of their starting temperature, and then to 300 K in a few ps. VASP, in r²SCAN+rVV10 without spin, then relaxed each glass's atoms and volume at 0 K. Springs kept the hot anions from pairing. So fast a quench leaves more disorder than a real glass has, and the composition may really crystallise or unmix.", "cell": "Number 3 of 6. One cell's values scatter about the glass's.", "atoms_in_the_cell": {"Mg": 11, "N": 24, "O": 35, "Si": 30}, "structure": {"method": "A learned potential's quench, last relaxed in r²SCAN+rVV10 by our DFT code.", "cubic_cell_side_angstrom": 10.587, "positions_angstrom": {"Mg": [[7.87, 1.43, 1.55], [5.66, 6.21, 3.12], [0.22, 8.58, 5.37], [2.21, 5.95, 9.54], [5.3, 2.51, 10.55], [10.56, 8.12, 9.87], [6.74, 5.56, 5.53], [4.12, 2.48, 6.74], [5.51, 0.8, 4.41], [7.82, 9.85, 9.29], [0.89, 9.81, 1.96]], "N": [[4.53, 3.0, 1.9], [1.45, 0.83, 4.82], [2.77, 9.39, 1.46], [5.92, 4.33, 3.99], [2.44, 1.62, 7.51], [3.75, 2.61, 4.59], [1.93, 2.16, 2.34], [3.83, 8.35, 7.47], [10.01, 1.43, 1.38], [10.34, 2.8, 3.93], [10.02, 7.08, 6.45], [1.26, 9.54, 6.87], [1.94, 6.62, 7.36], [3.57, 5.36, 3.14], [4.2, 5.65, 8.43], [5.42, 5.83, 1.21], [6.16, 9.69, 5.5], [8.52, 5.75, 0.84], [6.06, 1.68, 6.32], [6.71, 4.79, 9.63], [8.09, 3.58, 5.24], [1.92, 8.33, 9.48], [8.12, 2.73, 7.92], [10.33, 1.35, 6.57]], "O": [[6.02, 9.92, 8.24], [5.43, 9.04, 2.26], [6.85, 1.71, 3.32], [0.31, 6.14, 10.07], [3.77, 0.16, 3.53], [8.62, 8.74, 4.99], [8.08, 0.12, 7.28], [7.36, 7.37, 6.8], [3.55, 8.02, 3.72], [1.52, 6.64, 4.78], [10.27, 9.63, 0.41], [1.22, 0.83, 9.84], [8.79, 5.93, 8.58], [4.95, 3.02, 8.64], [10.56, 8.97, 3.41], [7.05, 10.36, 0.47], [9.02, 8.45, 8.68], [4.03, 6.23, 5.62], [0.22, 4.59, 5.91], [7.98, 9.18, 2.49], [6.62, 7.14, 4.41], [9.34, 0.79, 9.27], [10.58, 4.14, 1.71], [3.26, 2.09, 10.36], [8.07, 3.61, 2.37], [4.58, 8.5, 10.09], [2.76, 4.43, 0.63], [7.22, 2.33, 10.52], [2.96, 6.82, 0.72], [3.74, 0.02, 9.1], [9.24, 0.45, 4.12], [9.39, 5.35, 3.68], [6.21, 4.38, 6.97], [9.38, 3.82, 9.88], [7.01, 7.74, 0.37]], "Si": [[7.09, 8.31, 5.41], [5.43, 4.56, 8.5], [4.57, 9.29, 8.67], [0.25, 2.6, 2.27], [7.11, 3.01, 6.6], [3.86, 9.29, 2.71], [0.74, 6.13, 6.21], [3.02, 2.87, 1.2], [3.09, 6.56, 4.29], [6.52, 0.1, 6.78], [3.05, 8.38, 0.14], [7.18, 3.24, 3.71], [2.69, 1.51, 3.83], [9.48, 5.44, 9.98], [6.82, 6.03, 0.34], [2.09, 8.41, 7.8], [6.8, 9.04, 1.35], [3.77, 5.56, 1.39], [1.4, 0.62, 6.61], [8.85, 7.24, 7.6], [7.85, 3.4, 9.5], [9.15, 4.82, 2.12], [9.1, 1.33, 7.72], [10.39, 1.37, 4.84], [2.63, 1.18, 9.13], [4.42, 3.72, 3.46], [10.38, 0.6, 10.54], [9.71, 4.13, 4.78], [3.68, 6.64, 7.2], [9.05, 9.5, 3.63]]}}, "density": {"method": "The volume that VASP's r²SCAN+rVV10 gave after the learned potential's quench.", "known_error": "It was 4% from the measured density (root mean square) in 45 oxide glasses and dense films.", "g_per_cm3": 2.81}, "thermal_conductivity": {"method": "Calculated by the harmonic theory of Allen and Feldman, in r²SCAN+rVV10 without spin, by our plane-wave PAW DFT code. That relaxed the cell's atoms again at its volume, to 0.003 eV/Å, and found its force constants by perturbation theory, at 500 eV and Γ. They were interpolated to 4×4×4 wavevectors, with the long-ranged forces of the Born charges. A mode's diffusivity sums its couplings to the others by the heat flux, and we gave that sum's delta function a Gaussian's standard deviation of 1.6 meV, which is four spacings of the lower half of the modes. The modes have Bose–Einstein statistics, and the structure is frozen at every temperature. Anharmonicity, the long free paths of sound waves, any electrons' heat and a film's interfaces are left out.", "known_error": "It usually reads low, and it failed its check on films. For about 55 bulk oxide glasses at room temperature, it gave a median 0.8 of the measured value, and 0.65 to 1.1 for eight in ten. About a quarter of those were measured as diffusivities, which we multiplied by our own heat capacities. For 19 oxide and nitride films the median was 0.8 too, but that range was 0.5 to 1.6, and it predicted the changes between one laboratory's films no better than assuming none. In–Zn and In–Ga–Zn oxides read 0.45 to 0.75, and no oxide of Hf or Zr could be checked. Other temperatures are nearly unchecked, and the cold values can be much lower still, as Si₃N₄'s was at 100 K.", "at_300_k_w_per_m_k": 1.2, "along_x_y_and_z_at_300_k_w_per_m_k": [1.22, 1.12, 1.27], "by_temperature_w_per_m_k": {"100 K": 0.502, "150 K": 0.766, "200 K": 0.959, "250 K": 1.1, "300 K": 1.2, "400 K": 1.34, "500 K": 1.43, "600 K": 1.48}}, "dielectric_response": {"method": "Perturbation theory in r²SCAN+rVV10 by our DFT code, on a shifted 2×2×2 mesh, with the ions' part from the harmonic modes at Γ. One soft mode can dominate that part in a cell.", "known_error": "These weren't themselves checked against measurements. In 356 oxide cells both constants were a median 2% above those of a method in VASP, whose static constant erred by about 25% against measured oxides. That one was 1.6 to 1.8 times too high for five of nine films with much La or Zr, and only 0.4 to 0.6 of the four highest measured constants, those of Nb₂O₅, SrTa₂O₆, LaLuO₃ and a bismuth borate.", "electronic_dielectric_constant": 3.05, "static_dielectric_constant": 7.5, "mean_born_charges_e": {"Mg": 2.06, "N": -2.21, "O": -1.86, "Si": 3.18}}, "run_times": ["r²SCAN+rVV10 relaxation, perturbation theory with a field and Allen–Feldman sums in our DFT code (100 atoms): 432 s on 16 vCPUs (AMD EPYC)."]}